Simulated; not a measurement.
{"formula": "MgTaSn", "space_group": "P4/nmm", "property": "relaxed structure and formation energy", "method": {"name": "r²SCAN", "program": "dft", "known_error": "On alloys and other crystals with few anions or none in our tests, it missed measured formation enthalpies by 0.05 eV per atom and volumes by 1.5% on average. Its competing phases and elements may have used any of our builds. Put on one zero, their energies agreed within 0.13 meV per atom in nine of ten, but about one magnetic run in fifty ended in another state."}, "notes": ["A learned potential took the relaxation's first steps, and DFT finished it. No distortion of lower symmetry was looked for, except any that an order of spins or orbitals brings, so the crystal may be unstable against one.", "The values with spin–orbit coupling rest on a further run, with no atom moved. All the others leave it out.", "The hull is built from a list of measured and predicted phases of these elements, in the same method. Most of those were relaxed by a learned potential and then loosely by DFT, which in a few left the potential's cell as it was.", "In our tests the cohesive energies of 22 transition metals missed by 0.4 eV per atom on average, and a compound carries its elements' errors in proportion.", "The states at the Fermi level are averaged over about 0.1 eV.", "The formation energy is relative to hcp Mg, bcc Ta and grey Sn.", "Our list of phases has no other structure of this formula, so none was compared.", "r²SCAN puts grey tin, the reference for Sn, about 0.1 eV per atom too far below white tin, the metal (against the real difference in Mehl et al., arXiv:2010.07168). So a metal's formation energy can be about 0.1 eV too high for each Sn atom, as our fit to measured intermetallics also finds, with a wide scatter. That changes its energy above the hull only where elemental Sn is a competing phase."], "structure": {"origin_choice": 2, "cell": {"a": 4.145, "c": 7.336}, "sites": [["Mg", "2c", 0.25, 0.25, 0.3209], ["Ta", "2a", 0.75, 0.25, 0], ["Sn", "2c", 0.25, 0.25, 0.7174]], "relaxed_in": "r²SCAN", "before_relaxation": {"source": "a calculated one from the Alexandria database", "space_group": "P4/nmm", "origin_choice": 2, "cell": {"a": 4.166, "c": 7.359}, "sites": [["Mg", "2c", 0.25, 0.25, 0.319], ["Ta", "2a", 0.75, 0.25, 0], ["Sn", "2c", 0.25, 0.25, 0.7156]]}}, "values": {"formation_energy_eV_per_atom": -0.118, "energy_above_hull_meV_per_atom": 49, "cohesive_energy_eV_per_atom": 4.43, "band_gap_eV": 0.0, "states_at_fermi_level_per_eV_per_atom": 0.36, "unenhanced_sommerfeld_coefficient_mJ_per_K2_per_mol_of_atoms": 0.86, "density_g_per_cm3": 8.54, "volume_Å3_per_atom": 21.01, "magnetic_order": "none", "formation_energy_with_spin_orbit_eV_per_atom": -0.12, "band_gap_with_spin_orbit_eV": 0.0, "states_at_fermi_level_with_spin_orbit_per_eV_per_atom": 0.37, "dimensions_of_bonding": 3, "is_polar": false, "nearest_neighbours_Å": {"Mg–Sn": 2.91, "Ta–Ta": 2.93}, "neighbours": {"Mg": "5 Sn (1 at 2.91 and 4 at 2.94 Å) and 4 Ta at 3.14 Å", "Ta": "4 Ta at 2.93 Å, 4 Sn at 2.93 Å and 4 Mg at 3.14 Å [cuboctahedron]", "Sn": "5 Mg (1 at 2.91 and 4 at 2.94 Å) and 4 Ta at 2.93 Å"}, "shortest_distances_of_other_pairs_Å": {"Mg–Mg": 3.94}, "lowest_mixture_of_other_formulas": [{"formula": "Mg2Sn", "space_group": "Fm-3m", "share_of_atoms": 0.5, "formation_energy_eV_per_atom": -0.26, "structure_is_from": "the Materials Project"}, {"formula": "Ta13Sn3", "space_group": "Pmmm", "share_of_atoms": 0.41, "formation_energy_eV_per_atom": -0.091, "structure_is_from": "our own calculations"}, {"formula": "Sn", "share_of_atoms": 0.09}], "energy_above_that_mixture_meV_per_atom": 49}, "notes_on_the_results": {"notes": ["No lower state came from starting with parallel or opposed spins."]}, "run_times": {"relaxation_and_ground_state": ["The learned potential PET-MAD, first guess at the structure, which DFT may not use (6 atoms): 10 s on 4 vCPUs (AMD EPYC).", "r²SCAN single point, 11 runs: from 4 s (6 atoms, 64 k-points, spin-polarised) to 17 s (12 atoms, 147 k-points, spin-polarised, light settings) on 4 vCPUs (AMD EPYC), summing to 2.0 min.", "r²SCAN single point (12 atoms, 144 k-points, spin-polarised, light settings): 7 s on 16 vCPUs (AMD EPYC).", "r²SCAN relaxation (6 atoms, 294 k-points, 5 steps): 13 s on 4 vCPUs (AMD EPYC).", "r²SCAN single point with band energies (6 atoms, 384 k-points, bands at 160 k-points): 14 s on 4 vCPUs (AMD EPYC).", "r²SCAN single point with density of states (6 atoms, 144 k-points, 1,152-point k-mesh for the density of states): 13 s on 4 vCPUs (AMD EPYC).", "r²SCAN+SOC single point with density of states (6 atoms, 144 k-points, 1,152-point k-mesh for the density of states): 11 s on 16 vCPUs (AMD EPYC).", "Together these used 16 vCPU-minutes."]}}